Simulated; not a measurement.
{"formula": "Ag2VI3O11", "space_group": "Pbca", "property": "a calculation that gave no result", "of": "relaxed structure and ground state", "method": {"name": "vdW-DF-cx", "program": "VASP 6.6.1", "in_general": "The crystal is relaxed with density functional theory in VASP, a plane-wave PAW code, using vdW-DF-cx, a nonlocal van der Waals functional, with spin. DFT starts from a learned potential's guess (PET-MAD or PET-OMat) where that lies near the starting structure, and from the starting structure too where the guess goes far. A few collinear magnetic orders are tried wherever a moment survives, and the relaxation keeps the starting symmetry unless such an order lowers it. All this is at 0 K, for perfectly ordered crystals, without zero-point energy, spin–orbit coupling or a Hubbard U. VASP gives the energies, forces and stresses, and our own optimiser moves the atoms and the cell, with the stress corrected for the finite cutoff."}, "notes": ["Its times may leave out other runs that it had begun."], "structure": {"relaxed_in": null, "starting_structure": "a measured one from the Crystallography Open Database", "before_relaxation": {"space_group": "Pbca", "cell": {"a": 7.172, "b": 35.245, "c": 7.776}, "sites": [["Ag", "8c", 0.0529, 0.0834, 0.2249], ["Ag", "8c", 0.0536, 0.2385, 0.7829], ["V", "8c", 0.0485, 0.5805, 0.7778], ["I", "8c", 0.1777, 0.6847, 0.0531], ["I", "8c", 0.1871, 0.6484, 0.5332], ["I", "8c", 0.2482, 0.0076, 0.0165], ["O", "8c", 0.0179, 0.1196, 0.8801], ["O", "8c", 0.0458, 0.6867, 0.4612], ["O", "8c", 0.0545, 0.5301, 0.9022], ["O", "8c", 0.0561, 0.0369, 0.9447], ["O", "8c", 0.0747, 0.1869, 0.4173], ["O", "8c", 0.0835, 0.6055, 0.947], ["O", "8c", 0.1813, 0.6896, 0.8229], ["O", "8c", 0.202, 0.6213, 0.3351], ["O", "8c", 0.2211, 0.5312, 0.2225], ["O", "8c", 0.2207, 0.7336, 0.1053], ["O", "8c", 0.2348, 0.0738, 0.6925]]}}, "notes_on_the_results": {"notes": ["It was stopped before it finished."]}, "run_times": {"this_calculation": ["The learned potential PET-OMat, first guess at the structure, which DFT may not use (136 atoms): 37 s on 4 vCPUs (AMD EPYC).", "VASP, vdW-DF-cx single point, 2 runs (136 atoms, 9 k-points, spin-polarised, light settings): 90 to 93 min each on 32 vCPUs (AMD EPYC).", "The learned potential PET-OMat, finite-difference Hessian to precondition DFT's relaxation, 2 runs (136 atoms): 32 to 52 s each on 4 vCPUs.", "VASP, vdW-DF-cx relaxation, unfinished, 2 runs (136 atoms): 5.0 h (12 k-points) and 10 h (4 k-points) on 32 vCPUs (AMD EPYC).", "Together these used 578 vCPU-hours."]}}